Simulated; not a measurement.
{"formula": "BaPdAlSi2", "space_group": "I-4m2", "property": "electric field gradients and quadrupole couplings", "method": {"name": "r²SCAN", "program": "our DFT code", "known_error": "In our tests on 74 crystals, 83 quadrupole couplings of various elements lay typically 10% from the measured ones, and within 25% four times in five, though small ones can be far off."}, "notes": ["The gradients are for atoms at rest. Vzz is the tensor's principal value of largest size. A coupling is the size of eQVzz/h, for the isotope's tabulated quadrupole moment Q (Stone, IAEA, INDC(NDS)-0833, 2021).", "The gradient at Pd is what is left of large parts that cancel. In our repeats of gradients over 0.3 × 10²¹ V/m² that passed our other checks, our DFT code's and VASP's sizes differed by over a quarter at 3 of 36 sites of Pd and 12 of 55 of Pt."], "caution": "Some of these results are doubtful; see the notes after them.", "structure": {"cell": {"a": 4.328, "c": 10.757}, "sites": [["Ba", "2a", 0, 0, 0], ["Pd", "2c", 0, 0.5, 0.25], ["Al", "2d", 0, 0.5, 0.75], ["Si", "4e", 0, 0, 0.3783]], "relaxed_in": "r²SCAN", "starting_structure": "a calculated one from the Alexandria database"}, "values": {"sites": {"Ba": {"Vzz_1e21_V_per_m2": 0.72, "asymmetry": 0.0, "isotope": "137Ba", "quadrupole_coupling_size_MHz": 4.09, "highest_NQR_line_MHz": 2.04}, "Pd": {"Vzz_1e21_V_per_m2": -2.83, "asymmetry": 0.0, "isotope": "105Pd", "quadrupole_coupling_size_MHz": 45.1, "highest_NQR_line_MHz": 13.5}, "Al": {"Vzz_1e21_V_per_m2": -1.35, "asymmetry": 0.0, "Vzz_axis": "along c", "isotope": "27Al", "quadrupole_coupling_size_MHz": 4.79, "highest_NQR_line_MHz": 1.44}, "Si": {"Vzz_1e21_V_per_m2": 2.8, "asymmetry": 0.01}}}, "ground_state": {"method": "r²SCAN", "program": "our DFT code", "energy_above_hull_meV_per_atom": 99, "magnetic_order": "none"}, "notes_on_the_results": {"notes": ["By Löwdin's projections, Al's p orbital along the axis of Vzz holds 0.71 electrons, and the two across it 0.67 each on average. These counts move charge from anions to cations, so they compare only between sites with like neighbours, and to about 0.03 electron. In our tests an imbalance of under 0.2 electron followed the gradient poorly.", "At Ba, Pd and Si, a coarser mesh of k-points may change the gradient by up to a quarter, or by 0.04 × 10²¹ V/m² where it is small."]}, "run_times": {"this_property": ["Our DFT code, r²SCAN single point with electric field gradients, 2 runs (5 atoms): 16 s (1,944 k-points) and 23 s (4,000 k-points) on 4 vCPUs.", "Our DFT code, r²SCAN single point (5 atoms, 864 k-points): 17 s on 4 vCPUs (Intel Xeon).", "Together these used 3.7 vCPU-minutes."]}}